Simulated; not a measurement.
{"formula": "V(BF4)2", "space_group": "C2/c", "property": "magnetocrystalline anisotropy and orbital moments", "method": {"name": "r²SCAN with spin–orbit coupling, in the projected form, by second variation", "program": "dft", "known_error": "On insulators with first-row d³ or high-spin d⁵ ions in our tests, it missed the measured anisotropy by up to 0.35 meV per magnetic atom. On eight of those in the DFT code, second variation missed by up to 0.13 meV, which was half of that crystal's measured value, and gave the wrong sign for one with a tiny anisotropy. r²SCAN has no unique form for spins that can tilt. On 60 random magnets with small cells, in the DFT code but with older PAW data and coarser k-meshes, the spin–orbit part in its multicollinear form, which we trust less, differed from the projected form's by a median of 21%, and had the other sign for 6. In the projected form, second variation came within 10% of self-consistent runs for 56 of the 58 of those that had both."}, "notes": ["These values belong to the calculated collinear order, which may well not be the real one, and another order would have others.", "The anisotropy is for 0 K, and includes the dipolar energy. We haven't tested the orbital moments against measurements.", "The remaining notes are on the crystal's structure and ground state.", "In our tests on five chlorides and bromides, the gap in r²SCAN with a U was up to 1.5 eV too narrow. We have tested no fluoride, whose gap may be several eV too narrow.", "r²SCAN+U can choose the wrong magnetic order, or give one to a crystal that really has none."], "caution": "Some of these results are doubtful; see the notes after them.", "values": {"anisotropy_constant_MJ_per_m3": 0.012, "anisotropy_energy_meV_per_magnetic_atom": 0.011, "easy_axis": "[1 0 0.87]", "hard_axis": "[−0.47 0 1]", "direction_is_clear_of_the_known_error": false, "spin_magnetisation_T": 0.23, "orbital_moments_μB": {"spins along [1 0 0.87]": {"V": -0.028}, "spins along b": {"V": -0.027}}}, "structure": {"cell": {"a": 9.981, "b": 7.797, "c": 9.245, "beta": 121.08}, "sites": [["V", "4e", 0, 0.1617, 0.25], ["B", "8f", 0.219, 0.0577, 0.6508], ["F", "8f", 0.1244, 0.1731, 0.5149], ["F", "8f", 0.1408, 0.0315, 0.7408], ["F", "8f", 0.1394, 0.3555, 0.2393], ["F", "8f", 0.2427, 0.0904, 0.0931]], "relaxed_in": "r²SCAN+U (U = 1 eV on V)", "starting_structure": "a guess, made by putting other elements into another crystal's structure, and relaxing or resizing it with learned potentials"}, "ground_state": {"method": "r²SCAN+U", "program": "dft", "energy_above_hull_meV_per_atom": 0, "magnetic_order": "ferromagnetic", "kind_of_order_is_decided_in_this_method": false}, "notes_on_the_results": {"notes": ["Spin–orbit coupling is added to the collinear state by second variation. In r²SCAN the spin moments within atomic spheres are V 2.31 μB. This calculation leaves out the U, so its moments and gap differ from the ground state's. Without spin–orbit coupling, and on a rough k-mesh, the gap is about 3.2 eV.", "The easiest direction comes out as [1 0 0.87]. Spins along b cost 0.0114 meV per magnetic atom more, and along [−0.47 0 1], the hardest, 0.0135. The barrier between the first two is K = 0.0118 MJ/m³. K is less than semilocal functionals usually miss by in an insulator, so which direction is easier isn't settled.", "In meV per magnetic atom, the energy along b less that along [1 0 0.87] is made of +0.0074 from spin–orbit coupling in second variation and +0.0039 from the dipolar fields between the atoms (without a sample's shape). Half the change in each element's spin–orbit energy is V +0.0079, B +0.0000, F −0.0004. That splits what two elements cause together equally between them, and would add up to the first part if second order were exact.", "Orbital moments are means over a site's atoms, projected on orthogonalised (Löwdin) atomic orbitals, in second variation, and positive where parallel to the atom's spin.", "The anisotropy field 2|K|/M would be 0.131 T and the hardness 0.54, but no field, magnetic hardness or energy product is given as a value, since K's sign isn't settled.", "The dipolar part is summed over the spin density of the run without spin–orbit coupling. It leaves out each atom's field on itself, taking an atom to be all the points that lie nearest to it. With touching spheres as the atoms, it would be +0.0063 meV per magnetic atom, in place of +0.0039.", "In its projected form, r²SCAN sees the spin density only along the direction that is being tested, so a tilt of the spins away from that direction has no exchange field.", "The finest k-mesh has 256 points, with a smearing of 0.05 eV. The directions are compared by their free energies at that smearing. The PAW data and the cutoff, of 627 eV, are the defaults of the DFT code.", "The remaining notes are on the crystal's structure and ground state.", "The crystal's relaxation moved far from the starting structure.", "The magnetic order is undecided, since the lowest states are too close to rank with confidence.", "The gap depends on the order: in r²SCAN+U and on the same k-points, another state, with opposed spins and no net moment, has a gap that is 0.06 eV wider."]}, "run_times": {"this_property": ["r²SCAN single point (22 atoms, 32 k-points, spin-polarised): 21 s on 4 vCPUs (Intel Xeon).", "NumPy and SciPy, dipolar sum over the spin density: 22 s on 4 vCPUs (Intel Xeon).", "r²SCAN single point with force-theorem magnetic anisotropy, continued from the converged state, 2 runs (22 atoms, 32 k-points, spin-polarised): 56 s and 2.7 min (256-point k-mesh for the non-self-consistent bands) on 4 vCPUs (Intel Xeon).", "Together these used 17 vCPU-minutes."]}}